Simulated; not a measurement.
{"formula": "Ta3VMo2", "space_group": "P4/mmm", "property": "plasma frequency and Fermi velocity", "method": {"name": "r²SCAN", "program": "The DFT code and BoltzTraP2 26.3.1", "known_error": "In our tests on 28 metals, its plasma frequencies missed the measured ones by 13% in the median and were mostly too high, most of all in the magnets Fe and FeSn, at 1.7 and 2.6 times the measured."}, "notes": ["BoltzTraP2 interpolated the bands from 12054 irreducible k-points. The sums over the Fermi surface are at 300 K, without spin–orbit coupling. The plasma frequency is Drude's, unscreened. All electrons are taken to have one mean free path λ, which isn't calculated. Correlations that make electrons heavier are left out.", "These are the figures of the magnetic order that is given, and can change much with that order.", "The remaining notes are on the crystal's structure and ground state.", "A non-collinear magnetic order, of which none was calculated, may be lower.", "r²SCAN can give a metal moments that are too large, or that the real one lacks, and can choose the wrong order."], "structure": {"cell": {"a": 3.217, "c": 9.584}, "sites": [["Ta", "1a", 0, 0, 0], ["Ta", "2g", 0, 0, 0.3317], ["V", "1d", 0.5, 0.5, 0.5], ["Mo", "2h", 0.5, 0.5, 0.1695]], "relaxed_in": "r²SCAN", "starting_structure": "a calculated one from the Alexandria database"}, "values": {"plasma_frequency_eV": 4.7, "rms_fermi_velocity_1e5_m_per_s": 4.12, "resistivity_times_mean_free_path_1e-16_ohm_m2": 10.4, "lowest_plasma_frequency_eV": 3.48, "highest_plasma_frequency_eV": 5.2, "resistivity_times_mean_free_path_along_best_axis_1e-16_ohm_m2": 8.44, "resistivity_times_mean_free_path_along_worst_axis_1e-16_ohm_m2": 19.6}, "ground_state": {"method": "r²SCAN", "program": "dft", "energy_above_hull_meV_per_atom": 44, "magnetic_order": "antiferromagnetic"}, "notes_on_the_results": {"notes": ["The plasma frequency is 5.20 eV in the ab plane and 3.48 along c, with a root mean square of 4.70. On their own k-mesh, these sums have 0.82 states per eV and atom at the Fermi level.", "The resistivity times λ is 8.44 × 10⁻¹⁶ Ω m² in the ab plane and 19.6 along c, with a harmonic mean of 10.4."]}, "run_times": {"this_property": ["r²SCAN single point with band energies, 43 runs (12 atoms, 512 k-points, spin-polarised): from 32 s (bands at 48 k-points) to 2.7 min (bands at 574 k-points) on 16 vCPUs (Intel Xeon), summing to 58 min.", "BoltzTraP2, band interpolation and Boltzmann transport, 5 runs (12 atoms, 26 bands): from 10 s (48 irreducible k-points) to 32 s (1,635 irreducible k-points) on 4 vCPUs (Intel Xeon), summing to 78 s.", "BoltzTraP2, band interpolation and Boltzmann transport, 2 runs (12 atoms, 26 bands): 92 s (4,350 irreducible k-points) and 15 min (12,054 irreducible k-points) on 32 vCPUs (AMD EPYC).", "Together these used 24 vCPU-hours."]}}